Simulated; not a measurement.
{"formula": "C9H19B10N", "space_group": "P-1", "property": "relaxed structure and formation energy", "method": {"name": "r²SCAN+rVV10", "program": "dft", "known_error": "On molecular and organic crystals with hydrogen in our tests, none with a Hubbard U, it put 14 formation energies 0.1 eV per atom below their measured enthalpies, and made volumes 5% too small, on average. Its competing phases and elements may have used any of our builds. Put on one zero, their energies agreed within 0.13 meV per atom in nine of ten, but about one magnetic run in fifty ended in another state."}, "notes": ["DFT took every step of the relaxation. No distortion of lower symmetry was looked for, except any that an order of spins or orbitals brings, so the crystal may be unstable against one.", "The hull is built from a list of measured and predicted phases of these elements, in the same method. Most of those were relaxed by a learned potential and then loosely by DFT, which in a few left the potential's cell as it was.", "The formation energy leaves out zero-point energy, which matters with so much hydrogen, and in our tests those of compounds rich in N–H bonds lay 0.06 to 0.19 eV per atom below their measured enthalpies.", "The cohesive energy is relative to free atoms, and not to free molecules.", "An organic compound can lie far above the hull and still keep, since its bonds change only over high barriers.", "The groups are judged by their atoms' distances, and leave out bonds to metals.", "A label such as C1 counts that element's sites, in the structure's order.", "The formation energy is relative to graphite, H₂ molecules, α-rhombohedral B and N₂ molecules.", "Our list of phases has no other structure of this formula, so none was compared.", "In a crystal of molecules, the gap in r²SCAN+rVV10 was typically 35 to 45% narrower than by G₀W₀ in our tests."], "structure": {"cell": {"a": 7.218, "b": 7.684, "c": 12.451, "alpha": 81.73, "beta": 78.64, "gamma": 87.36}, "sites": [["C", "2i", 0.0368, 0.2618, 0.4219], ["C", "2i", 0.0418, 0.4994, 0.2722], ["C", "2i", 0.1293, 0.4342, 0.6736], ["C", "2i", 0.1316, 0.6713, 0.5232], ["C", "2i", 0.1233, 0.3476, 0.3196], ["C", "2i", 0.2147, 0.5211, 0.5707], ["C", "2i", 0.2204, 0.2701, 0.7218], ["C", "2i", 0.3026, 0.4439, 0.8887], ["C", "2i", 0.3148, 0.2724, 0.8378], ["H", "2i", 0.001, 0.0609, 0.6829], ["H", "2i", 0.0309, 0.7836, 0.106], ["H", "2i", 0.1012, 0.144, 0.459], ["H", "2i", 0.0812, 0.8244, 0.8915], ["H", "2i", 0.1114, 0.5642, 0.1924], ["H", "2i", 0.1985, 0.7359, 0.4428], ["H", "2i", 0.0773, 0.3849, 0.0137], ["H", "2i", 0.2321, 0.5439, 0.8383], ["H", "2i", 0.2554, 0.2965, 0.2765], ["H", "2i", 0.2639, 0.0688, 0.0135], ["H", "2i", 0.2799, 0.3488, 0.0517], ["H", "2i", 0.3094, 0.982, 0.342], ["H", "2i", 0.3455, 0.4696, 0.5268], ["H", "2i", 0.3462, 0.7964, 0.6694], ["H", "2i", 0.3671, 0.8093, 0.1272], ["H", "2i", 0.3729, 0.1742, 0.5415], ["H", "2i", 0.4473, 0.487, 0.8807], ["H", "2i", 0.4606, 0.5947, 0.3269], ["H", "2i", 0.4913, 0.1975, 0.1221], ["B", "2i", 0.1118, 0.1603, 0.8465], ["B", "2i", 0.1368, 0.0668, 0.722], ["B", "2i", 0.1839, 0.9382, 0.8438], ["B", "2i", 0.293, 0.0728, 0.9165], ["B", "2i", 0.3375, 0.9228, 0.715], ["B", "2i", 0.3564, 0.1363, 0.6385], ["B", "2i", 0.4331, 0.9269, 0.8352], ["B", "2i", 0.4614, 0.2724, 0.7125], ["B", "2i", 0.4609, 0.9486, 0.2918], ["B", "2i", 0.4885, 0.8576, 0.1669], ["N", "2i", 0.209, 0.4339, 1.0033]], "relaxed_in": "r²SCAN+rVV10", "before_relaxation": {"source": "a measured one from the Crystallography Open Database", "space_group": "P-1", "cell": {"a": 7.346, "b": 7.807, "c": 12.765, "alpha": 81.47, "beta": 78.05, "gamma": 86.6}, "sites": [["C", "2i", 0.0435, 0.2707, 0.4155], ["C", "2i", 0.0485, 0.509, 0.2724], ["C", "2i", 0.1251, 0.4315, 0.6763], ["C", "2i", 0.127, 0.6697, 0.5327], ["C", "2i", 0.1308, 0.36, 0.3186], ["C", "2i", 0.2111, 0.5219, 0.579], ["C", "2i", 0.2186, 0.2689, 0.7232], ["C", "2i", 0.2917, 0.4404, 0.8851], ["C", "2i", 0.3092, 0.2701, 0.8361], ["H", "2i", 0.0223, 0.0428, 0.6872], ["H", "2i", 0.0265, 0.8059, 0.1104], ["H", "2i", 0.0993, 0.1708, 0.4458], ["H", "2i", 0.1006, 0.8304, 0.883], ["H", "2i", 0.109, 0.5692, 0.2073], ["H", "2i", 0.1857, 0.7286, 0.4667], ["H", "2i", 0.207, 0.327, 0.029], ["H", "2i", 0.2081, 0.5187, 0.8499], ["H", "2i", 0.246, 0.3202, 0.2837], ["H", "2i", 0.2704, 0.052, 0.0011], ["H", "2i", 0.311, 0.469, 0.03], ["H", "2i", 0.3232, 0.9767, 0.3367], ["H", "2i", 0.3268, 0.4832, 0.5441], ["H", "2i", 0.3527, 0.8109, 0.6741], ["H", "2i", 0.3755, 0.8319, 0.1339], ["H", "2i", 0.3766, 0.1619, 0.5514], ["H", "2i", 0.413, 0.4923, 0.8668], ["H", "2i", 0.4587, 0.6158, 0.3282], ["H", "2i", 0.4939, 0.1838, 0.1324], ["B", "2i", 0.1116, 0.157, 0.8451], ["B", "2i", 0.1413, 0.0669, 0.7224], ["B", "2i", 0.1887, 0.9388, 0.841], ["B", "2i", 0.2919, 0.0723, 0.9123], ["B", "2i", 0.341, 0.9273, 0.7145], ["B", "2i", 0.3558, 0.139, 0.6402], ["B", "2i", 0.4341, 0.9306, 0.8318], ["B", "2i", 0.457, 0.2726, 0.7128], ["B", "2i", 0.4627, 0.9445, 0.2919], ["B", "2i", 0.4939, 0.8572, 0.1693], ["N", "2i", 0.2283, 0.4311, 0.9973]]}}, "values": {"formation_energy_eV_per_atom": -0.093, "energy_above_hull_meV_per_atom": 174, "cohesive_energy_eV_per_atom": 4.75, "band_gap_eV": 4.29, "gap_is_direct": false, "least_direct_gap_eV": 4.35, "density_g_per_cm3": 1.24, "volume_Å3_per_atom": 8.59, "magnetic_order": "none", "covalent_groups_of_non_metals_per_formula_unit": {"C9H19B10N": 1}, "dimensions_of_bonding": 0, "is_polar": false, "nearest_neighbours_Å": {"H–N": 1.02, "C–H": 1.08, "H–B": 1.18, "C–C": 1.39}, "neighbours": {"C1, C2, C4, C5 and C6": "1 H at 1.08 Å and 2 C at 1.39 to 1.40 Å (C–C–C 120 to 121°)", "C3": "3 C (2 at 1.40 and 1 at 1.50 Å)", "C7": "2 C at 1.50 and 1.72 Å and 4 B (1 at 1.70, 2 at 1.71 and 1 at 1.72 Å)", "C8": "2 H at 1.09 Å (107° apart), 1 N at 1.45 Å and 1 C at 1.53 Å (N–C–C 116°)", "C9": "2 C at 1.53 and 1.72 Å and 4 B (2 at 1.69, 1 at 1.70 and 1 at 1.71 Å)", "H1, H2, H4, H10, H12, H14, H15, H16, H18 and H19": "1 B at 1.18 to 1.19 Å", "H3, H5, H6, H8, H9, H13 and H17": "1 C at 1.08 to 1.09 Å", "H7": "1 N at 1.02 Å, facing 1 N at 2.46 Å (N–H···N 124°)", "H11": "1 N at 1.02 Å", "B1 and B8": "1 H at 1.18 Å, 2 C at 1.70 to 1.72 Å and 3 B at 1.76 to 1.77 Å", "B2, B4, B6 and B10": "1 H at 1.18 to 1.19 Å, 1 C at 1.69 to 1.71 Å and 4 B at 1.77 to 1.78 Å", "B3, B5, B7 and B9": "1 H at 1.18 to 1.19 Å and 5 B at 1.76 to 1.78 Å", "N": "2 H at 1.02 Å (106° apart) and 1 C at 1.45 Å"}, "lowest_mixture_of_other_formulas": [{"formula": "CH4", "space_group": "I-43m", "share_of_atoms": 0.609, "formation_energy_eV_per_atom": -0.258, "structure_is_from": "the Materials Project"}, {"formula": "B4C", "space_group": "Cm", "share_of_atoms": 0.288, "formation_energy_eV_per_atom": -0.13, "structure_is_from": "the Materials Project"}, {"formula": "BN", "space_group": "P6_3/mmc", "share_of_atoms": 0.051, "formation_energy_eV_per_atom": -1.409, "structure_is_from": "the Materials Project"}, {"formula": "C", "share_of_atoms": 0.051}], "energy_above_that_mixture_meV_per_atom": 174}, "measured": ["The calculation began from the structure of COD 1549153 (Zhang and Yan, Chemical science, 2018, doi:10.1039/c8sc01154k)."], "notes_on_the_results": {"notes": ["Its volume ends 5% smaller than in the measured structure from which it began. The calculation leaves out thermal and zero-point expansion.", "The strongest bonds, judged by their lengths, form separate C₉H₁₉B₁₀N groups, and the shortest contact between those is H–H at 2.07 Å. Between atoms other than H it is N–N at 3.15 Å.", "Started from a learned potential's guess instead, DFT ends with 36 of the 78 atoms over 0.15 Å from the places that are given, by up to 1.21 Å for H, in a cell that is strained by up to 2%. That is 31 meV higher for all 78 atoms together.", "No moments survive from a start with parallel spins.", "The band gap is indirect, from the zone-boundary point k = (0, 0.5, 0) to a point near k = (0.33, 0.17, 0.04). The least direct gap lies at a point near k = (0.26, 0.23, −0.09). Here k is in the reciprocal axes of the conventional cell."]}, "run_times": {"relaxation_and_ground_state": ["The learned potential PET-MAD, first guess at the structure, which DFT may not use (78 atoms): 35 s on 4 vCPUs (Intel Xeon).", "r²SCAN+rVV10 single point, 2 runs (78 atoms, 18 k-points, spin-polarised): 18 to 20 s each on 16 vCPUs (AMD EPYC).", "r²SCAN+rVV10 relaxation, 7 runs (78 atoms): from 13 s (18 k-points, 2 steps) to 40 s (18 k-points, 9 steps) on 16 vCPUs (AMD EPYC), summing to 3.0 min.", "r²SCAN+rVV10 single point with band energies, 3 runs (78 atoms, 18 k-points): from 20 s (bands at 30 k-points) to 22 s (bands at 52 k-points) on 16 vCPUs (AMD EPYC), summing to 64 s.", "Together these used 78 vCPU-minutes."]}}